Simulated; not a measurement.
{"formula": "Na5Li3Ti2S8", "space_group": "C2/c", "property": "spin–orbit splittings at the band edges", "method": {"name": "r²SCAN with spin–orbit coupling", "program": "dft", "known_error": "In our tests on 11 semiconductors with no atom heavier than tellurium, r²SCAN's split-off energies were typically 5% under the measured ones (in Carrier and Wei, arXiv:cond-mat/0403409), while its gaps are usually too narrow, and its spin splittings have had only one test against measurement (Sakano et al., arXiv:1205.3005)."}, "notes": ["The bands, and so the gap, were made self-consistent with spin–orbit coupling, with no atom moved.", "The crystal has an inversion, which with time reversal keeps every level twofold, so no band's spins are split.", "Coordinates of k are in the reciprocal axes of the conventional cell.", "The remaining notes are on the crystal's structure and ground state.", "The gap in r²SCAN is typically 20 to 30% too narrow, by our tests."], "structure": {"cell": {"a": 17.586, "b": 9.64, "c": 12.101, "beta": 133.39}, "sites": [["Na", "4e", 0, 0.5082, 0.25], ["Na", "8f", 0.0998, 0.0139, 0.7345], ["Na", "8f", 0.1476, 0.2541, 0.5169], ["Li", "4c", 0.25, 0.25, 0], ["Li", "8f", 0.193, 0.4986, 0.7589], ["Ti", "8f", 0.0838, 0.2649, 0.0326], ["S", "8f", 0.0859, 0.2965, 0.6766], ["S", "8f", 0.1147, 0.2802, 0.2487], ["S", "8f", 0.1287, 0.0537, 0.0075], ["S", "8f", 0.1789, 0.4374, 0.0502]], "relaxed_in": "r²SCAN", "starting_structure": "a calculated one from the Materials Project"}, "values": {"r²SCAN_gap_without_the_coupling_eV": 2.61, "r²SCAN_gap_with_the_coupling_eV": 2.6, "valence_top_at": "Γ", "conduction_bottom_at": "zone-boundary point k = (1, 0, 0)", "valence_spin_splitting_meV": 0, "valence_spin_splitting_coefficient_α_eV_Å": 0, "conduction_spin_splitting_meV": 0, "conduction_spin_splitting_coefficient_α_eV_Å": 0}, "ground_state": {"method": "r²SCAN", "program": "dft", "energy_above_hull_meV_per_atom": 0, "magnetic_order": "none"}, "notes_on_the_results": {"notes": ["Without the coupling, neither edge is a threefold level that lies clear of the other bands, so no split-off energy is given."]}, "run_times": {"this_property": ["r²SCAN+SOC single point with band energies (36 atoms, 16 k-points, with a search for the band edges over many further k-points): 36 s on 16 vCPUs (AMD EPYC)."]}}